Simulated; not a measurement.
{"formula": "Gd2H2I3Cl", "space_group": "P3m1", "property": "Bader charges", "method": {"name": "r²SCAN+rVV10, with Bader's analysis of the density", "program": "our DFT code", "known_error": "In our tests on over 100 crystals, our DFT code's and VASP's mean charges of an element differed by 0.01 e in the median, and by about 0.3 e at most, in perchlorates, where our DFT code's match a calculation with all the electrons."}, "notes": ["Sites are numbered by element in the order of the structure's list, and are given only where an element's atoms differ by 0.05 e or more.", "A Bader charge is not an oxidation state: in a salt it's usually smaller, and in an alloy it also counts how the atoms share the space.", "Our own script averages the atoms' charges, and gives any maximum of the density on a bond between two like atoms of a non-metal or metalloid to those atoms.", "The values leave out spin–orbit coupling.", "The remaining notes are on the crystal's structure and ground state.", "The gap of a halide in r²SCAN+rVV10 is typically 25 to 35% too narrow, by our tests.", "With spin–orbit coupling a gap in r²SCAN+rVV10 is usually too narrow, so it needn't be nearer the real one than the gap without.", "r²SCAN+rVV10 can choose the wrong magnetic order, or give one to a crystal that really has none."], "structure": {"cell": {"a": 3.967, "c": 14.805}, "sites": [["Gd", "1a", 0, 0, 0], ["Gd", "1a", 0, 0, 0.4732], ["H", "1b", "1/3", "2/3", 0.4765], ["H", "1c", "2/3", "1/3", 0.9998], ["I", "1b", "1/3", "2/3", 0.1444], ["I", "1b", "1/3", "2/3", 0.8553], ["I", "1c", "2/3", "1/3", 0.6189], ["Cl", "1c", "2/3", "1/3", 0.3605]], "relaxed_in": "r²SCAN+rVV10", "starting_structure": "a calculated one from the Open Quantum Materials Database"}, "values": {"mean_charges_e": {"Gd": 1.86, "H": -0.62, "I": -0.59, "Cl": -0.73}, "charges_of_unlike_sites_e": {"Gd1": 1.81, "Gd2": 1.92}, "mean_basin_volumes_Å3": {"Gd": 16.5, "H": 8.1, "I": 40.8, "Cl": 30.3}}, "ground_state": {"method": "r²SCAN+rVV10", "program": "our DFT code", "energy_above_hull_meV_per_atom": 9, "magnetic_order": "antiferromagnetic"}, "run_times": {"this_property": ["Our DFT code, r²SCAN+rVV10 single point with Bader charges (16 atoms, 144 k-points, spin-polarised): 2.1 min on 16 vCPUs (Intel Xeon)."]}}